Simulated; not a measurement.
{"formula": "Sr10(PO4)6S", "space_group": "P-3", "property": "vacancy", "of": {"defect": "S vacancy", "charge": 0}, "method": {"name": "r²SCAN supercell, relaxed in a fixed cell", "program": "dft", "known_error": "In 25 pure metals the vacancy's energy was 0.3 eV from the measured one on average and up to 1.1 eV off, and five vacancies other than O's in compounds with a gap were 0.2 to 1.1 eV too low; no alloy or metallic compound was checked, and of magnetic compounds only two oxides, whose O vacancies were 0.3 and 0.9 eV too high."}, "notes": ["It is in a supercell of 123 atoms that repeats every 12.2 Å.", "In the compound the chemical potential of S is at most its element's, and wherever it is lower, the vacancy costs less by as much.", "Only the neutral defect was calculated, though in a crystal with a gap a charged one may cost less.", "The remaining notes are on the crystal's structure and ground state.", "The gap in r²SCAN is typically 20 to 30% too narrow, by our tests."], "values": {"formation_energy_with_its_atom_put_in_its_element_eV": 4.6, "the_same_with_no_atom_moved_eV": 4.93, "element_as": "orthorhombic S₈ (space group Fddd)", "change_of_net_moment_muB": 0.0}, "structure": {"cell": {"a": 9.825, "c": 7.216}, "sites": [["Sr", "2d", "1/3", "2/3", 0.0192], ["Sr", "2d", "1/3", "2/3", 0.5212], ["Sr", "6g", 0.0133, 0.2584, 0.7583], ["P", "6g", 0.0299, 0.3993, 0.2527], ["O", "6g", 0.0661, 0.312, 0.4056], ["O", "6g", 0.0999, 0.3813, 0.0694], ["O", "6g", 0.1135, 0.5778, 0.2936], ["O", "6g", 0.1495, 0.6697, 0.7613], ["S", "1a", 0, 0, 0]], "relaxed_in": "r²SCAN", "starting_structure": "a measured one from the Crystallography Open Database"}, "ground_state": {"method": "r²SCAN", "program": "dft", "energy_above_hull_meV_per_atom": 0, "magnetic_order": "none"}, "notes_on_the_results": {"notes": ["Relaxing moves the nearest atoms: 6 Sr by 0.04 Å outwards; 6 O by 0.18 Å inwards.", "Its cell has no net moment, but it has spin density of both signs, little of which lies on any one atom. The crystal's gap in r²SCAN is 3.89 eV, and the vacancy leaves 2.0 electrons in it, about 2.5 eV above the valence band.", "A learned potential (PET-OMat) gave DFT its first guess. It also pushed the atoms around this vacancy to look for other minima, and the lowest that it reached in that way led DFT to the same energy as another starting structure. A single point with spin on the lowest form without it kept its moment, but lay higher, so that form was also relaxed with spin. As its net moment died, it was relaxed again with that held at first. That gave the lowest form. Such a search can miss a still lower form. Also relaxed: the same site from its first guess, 0.24 eV higher (its largest move is O's 0.16 Å and its highest filled level lies about 2.9 eV above the valence band)."]}, "run_times": {"this_property": ["The learned potential PET-OMat, relaxations of a supercell with a vacancy (122 atoms, 1 defect position): 2.6 min on 16 vCPUs (Intel Xeon).", "r²SCAN relaxation in a fixed cell, 2 runs (122 atoms, 4 k-points, 7 steps): 40 to 51 s each on 16 vCPUs (Intel Xeon).", "r²SCAN single point, 7 runs: from 21 s (122 atoms, 4 k-points) to 74 s (122 atoms, 4 k-points, spin-polarised) on 16 vCPUs (Intel Xeon), summing to 5.3 min.", "r²SCAN single point (41 atoms, 12 k-points): 14 s on 4 vCPUs (AMD EPYC).", "r²SCAN relaxation in a fixed cell, 5 runs (4 k-points): from 43 s (123 atoms, 6 steps) to 7.8 min (122 atoms, spin-polarised, 2 steps) on 16 vCPUs (Intel Xeon), summing to 18 min.", "r²SCAN single point, 7 runs (122 atoms, 4 k-points, spin-polarised): 2.0 to 13 min each on 4 vCPUs (Intel Xeon), summing to 37 min.", "r²SCAN single point (122 atoms, 3×3×3 k-mesh, spin-polarised): 11 min on 16 vCPUs (Intel Xeon).", "Together these used 13 vCPU-hours.", "Its runs, timed or not, include those on the perfect crystal, but not any shared ones behind its element's energy."]}}